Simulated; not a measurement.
{"series": "the W 4f line of W that is bonded to ten W and two Hf at an interface, from that of the W electrode there, by the stack", "what_changes": "the stack, and the atom's own place and strain", "about": "These values are gathered from the members' own records, and the series may have further members that aren't given here. A pair of members is compared in the methods that have both. The methods disagree on it if two put it in opposite orders, each by more than any stated margin, and it's otherwise too close to tell if one is within that margin. Signs are counted likewise. A percentage is null where the mean size is within the margin. Agreement between methods doesn't show that they're right.", "quantities": [{"quantity": "its shift, in eV", "methods_and_checks": ["XPS binding energies by ΔSCF in VASP 6.6.1, with plane waves to 420 eV and PAW potentials, in the meta-GGA r²SCAN, the meta-GGA LAK and the GGA PBEsol, each self-consistent. A binding energy is the total energy with one core electron taken from one atom, less the ground state's, with the atoms held. The valence electrons relax about the hole. The hole is spherical and has no spin, and the other core electrons are frozen, so there are no multiplets, spin–orbit splittings, satellites or widths. The structures were relaxed beforehand in our DFT code's r²SCAN. The runs have the one k-point (¼, ¼, 0), 0.2 eV of Gaussian smearing and no spin. The electron goes to the Fermi level, so the cell stays neutral. The hole's periodic images are removed by this study's own model of a Gaussian charge between grounded plates, with the oxide's calculated optical permittivity. The metal's electrons screen the hole, partly on its own atom, whose gain is counted in the bands within about 1 eV of the Fermi level. Holes are made only in the metal and within about 5.5 Å of it, since in so small a cell a further one and its images can pull the oxide's conduction band down to the Fermi level. Each binding energy is calculated as a difference from the same line in a gas, and put on an absolute scale by the measured W 4f₇/₂ at 37.92 eV in W(CO)₆ (as given in Chen, Lawrence Berkeley Laboratory preprint LBL-11443, 1980). A shift uses no measured value. Against measurements, this study's HSE06 values (r²SCAN's at metals) were off on average by 0.32 eV (28.4%) in 55 shifts of atoms at interfaces or defects (with the right sign in 50 of the 51 of 0.3 eV or more), 0.33 eV (12.1%) in 16 shifts between layers (with the right sign in 16 of the 16 of 0.3 eV or more) and 0.42 eV (42% of a typical shift of 1 eV) in 38 lines counted from another element's or from a metal's Fermi level. Our marks are 25% with nine right signs in ten for each of the first two groups, and 0.5 eV for the third. By those, the first misses. Without GeO₂'s values, whose miss led us to change Ge's PAW file, the first group was 0.29 eV (26.6%) off, and the first misses. 49 more measured values have no calculated one. A measured peak's assignment to a bonding is itself often inferred, and some were measured on another shell, as Ga's and Ge's 3d. Of the shifts in the first two groups, W's 3 were 0.08 eV (22%) off, too small. As a test of the frozen core, HSE06's shifts between gas molecules were set against all-electron ΔSCF in PySCF: W 4f was, in one shift, 0.20 eV (5%) too large. Each value is one atom's, in one small model, and atoms of one bonding differ by a few tenths of an eV in a glass. The core is frozen but for the hole."], "members": [{"member": "W12 in a stack of amorphous HfO₂ between W(110) electrodes, in the electrode's outer plane at interface 2", "note": "In r²SCAN this glass's bands lie about 0.3 eV lower in its middle than near its faces, which a charged defect feels. ", "r²SCAN": -0.46, "LAK": -0.51, "PBEsol": -0.41}, {"member": "W66 in a stack of monoclinic HfO₂(010) between W(110) electrodes, in the electrode's outer plane at interface 1", "r²SCAN": -0.01, "LAK": 0.01, "PBEsol": -0.01}], "agreement": {"margin": 0.1, "all methods": {"on_each_member's_sign": {"agree": 1, "disagree": 0, "too_close_to_tell": 1}, "on_each_pair's_order": {"agree": 1, "disagree": 0}}, "LAK against r²SCAN": {"on_each_member's_sign": {"agree": 1, "disagree": 0, "too_close_to_tell": 1}, "on_each_pair's_order": {"agree": 1, "disagree": 0}, "mean_difference": -0.015, "mean_absolute_difference_as_percent_of_the_mean_size": 14.9, "mean_absolute_difference_in_changes_between_members_as_percent_of_their_mean_size": 15.6}, "PBEsol against r²SCAN": {"on_each_member's_sign": {"agree": 1, "disagree": 0, "too_close_to_tell": 1}, "on_each_pair's_order": {"agree": 1, "disagree": 0}, "mean_difference": 0.025, "mean_absolute_difference_as_percent_of_the_mean_size": 10.6, "mean_absolute_difference_in_changes_between_members_as_percent_of_their_mean_size": 11.1}}}]}